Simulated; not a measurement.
{"formula": "FrCr(CO3)2", "space_group": "R-3", "property": "orbital make-up of the electronic states", "method": {"name": "r²SCAN+U (U = 1 eV on Cr), with Löwdin's projections of the states", "program": "our DFT code", "known_error": "In our tests on eleven compounds of Cr to Ni, VASP's U, which acts on other orbitals than our DFT code's, gave the d states 1 to 9 points more of the valence edge, in one made the lowest empty state another band's, and moved the d states' centre up by up to 0.4 eV and the anion's p down by up to 0.6 in the five where those were compared, while another choice of orbitals often changes a share by 10 to 60% of itself."}, "notes": ["Our DFT code projects the states on free atoms' orbitals, made orthogonal by Löwdin's method, and our own script averages over energy, so counts and shares are approximate.", "A shell's centre is the mean energy of the middle 80% of its filled states, over all its element's atoms, and its marks are the means around their 10% and 90% points. Its count includes its share of the bonds, so a formally empty shell has one too.", "What a shell has below the lowest energy that is counted, as in the 2s bands of N, O and F, is left out, so its count can be short.", "Energies are from the valence-band top, and states are counted down to −12 eV. A shell may have gaps between its marks, so its centre is a mean and needn't be a level. Weight in a distant band can pull a mark far out, and the centre too.", "The U lowers the filled states of the shell that it acts on and raises the empty ones, so these figures depend on its size.", "The shares of the highest filled and the lowest empty state are means over any states that are degenerate with them. Those within 0.3 eV can differ, since a flatter band nearby can outweigh that state.", "The rest of the states lies in shells that aren't named, such as most elements' outer s, or in no orbital, as between the atoms. Most metals' empty p shells aren't projected on, so their neighbours' counts and shares take in part of that weight.", "The values leave out spin–orbit coupling.", "The remaining notes are on the crystal's structure and ground state.", "Nearly all the compounds of Fr from which the hull is built are copies of like elements' compounds, so a missing competing phase is likelier than usual.", "In our tests on oxides, the gap in r²SCAN with a U missed measured ones by 0.5 eV on average, and was about as often too wide as too narrow.", "r²SCAN+U can choose the wrong magnetic order, or give one to a crystal that really has none."], "caution": "The crystal's structure or ground state is in some doubt; see the notes after the results.", "structure": {"cell": {"a": 4.805, "c": 21.226}, "sites": [["Fr", "3a", 0, 0, 0], ["Cr", "3b", 0, 0, 0.5], ["C", "6c", 0, 0, 0.2178], ["O", "18f", 0.0443, 0.4287, 0.8867]], "relaxed_in": "r²SCAN+U (U = 1 eV on Cr)", "starting_structure": "a guess, made by putting other elements into another crystal's structure, with its cell estimated from like compounds, by learned potentials and a fit to DFT's volumes"}, "values": {"filled_shells": {"Cr 3d": {"electrons_per_atom": 4.1, "centre_eV": -2.05, "lower_mark_eV": -6.5, "upper_mark_eV": -0.1}, "C 2p": {"electrons_per_atom": 1.4, "centre_eV": -6.53, "lower_mark_eV": -7.3, "upper_mark_eV": -4.6}, "O 2p": {"electrons_per_atom": 4.8, "centre_eV": -3.64, "lower_mark_eV": -7.8, "upper_mark_eV": -0.8}}, "shares_within_0.3_eV_of_the_valence_band_top_percent": {"O 2p": 50, "Cr 3d": 45, "C 2p": 1, "the rest": 4}, "shares_within_0.3_eV_of_the_conduction_band_bottom_percent": {"Cr 3d": 60, "O 2p": 21, "C 2p": 10, "the rest": 10}, "shares_of_the_highest_filled_state_percent": {"O 2p": 53, "Cr 3d": 43, "C 2p": 1, "the rest": 4}, "shares_of_the_lowest_empty_state_percent": {"Cr 3d": 59, "O 2p": 21, "C 2p": 10, "the rest": 10}, "other_spins_edge_below_the_valence_band_top_eV": 0.49, "other_spins_edge_above_the_conduction_band_bottom_eV": 0.7, "top_and_bottom_have_opposite_spins": false}, "ground_state": {"method": "r²SCAN+U", "program": "our DFT code", "energy_above_hull_meV_per_atom": 0, "magnetic_order": "ferromagnetic", "kind_of_order_is_decided_in_this_method": false}, "notes_on_the_results": {"notes": ["The remaining notes are on the crystal's structure and ground state.", "The magnetic order is undecided, since the lowest states are too close to rank with confidence."]}, "run_times": {"this_property": ["Our DFT code, r²SCAN+U single point with density of states (10 atoms, 6×6×6 k-mesh, 14×14×14 k-mesh for the density of states, spin-polarised): 71 s on 16 vCPUs (Intel Xeon)."]}}